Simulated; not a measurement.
{"formula": "C2H2AgClN2S2", "space_group": "P2_12_12_1", "property": "surface energy and band edges", "of": {"face": "(0 0 1)", "termination": "S, with Ag at 0.55 Å beneath it as cut"}, "method": {"name": "r²SCAN+rVV10 on a slab, with HSE06 for the band edges that are marked so", "program": "dft", "known_error": "In our tests on ten faces, ionisation energies were on average 0.4 eV off in HSE06 and 0.8 in r²SCAN, and up to 1.1 and 1.7 too low (MgO), and seven faces' affinities 0.3 and 0.4 eV off on average, and up to 0.9 and 1.2; the surface energy is untested."}, "notes": ["Layers, chains or molecules can stay where the learned potential left them, with forces under the limit, so the outer atoms' moves are unsure.", "The cut breaks 6.2 Ag–S (2.51 Å) bonds per nm², for the two new faces together.", "The slab is bare and stoichiometric. A learned potential (PET-OMat) chose its cut and starting positions, from which r²SCAN+rVV10 relaxed it, with its middle held. A reconstruction may have been missed.", "The remaining notes are on the crystal's structure and ground state.", "r²SCAN+rVV10 puts Cu's and Ag's filled d levels too high, so such a compound's gap is typically 0.6 to 1.1 eV too narrow, and can close."], "values": {"surface_energy_J_per_m2": 0.34, "ionisation_energy_eV": 6.03, "electron_affinity_eV": 3.4, "ionisation_energy_hse06_eV": 6.53, "electron_affinity_hse06_eV": 3.02, "gap_at_face_eV": 2.63, "tensile_surface_stress_averaged_over_directions_N_per_m": -0.5, "outer_atoms_move_out_from_slab_middle_A": {"S": 0.11}}, "structure": {"cell": {"a": 3.854, "b": 8.415, "c": 18.493}, "sites": [["Ag", "4a", 0.035, 0.0306, 0.1881], ["C", "4a", 0.0315, 0.0264, 0.9415], ["C", "4a", 0.2266, 0.3537, 0.6482], ["N", "4a", 0.0465, 0.8799, 0.962], ["N", "4a", 0.099, 0.2855, 0.5887], ["H", "4a", 0.1313, 0.1227, 0.974], ["H", "4a", 0.0963, 0.1645, 0.58], ["S", "4a", 0.0775, 0.74, 0.2181], ["S", "4a", 0.1583, 0.5565, 0.6422], ["Cl", "4a", 0.0245, 0.4129, 0.9048]], "relaxed_in": "r²SCAN+rVV10", "starting_structure": "a measured one from the Crystallography Open Database", "slab": {"atoms": 80, "thickness_A": 37.0, "surface_cell": {"a": 3.85, "b": 8.42, "gamma": 90.0}}}, "ground_state": {"method": "r²SCAN+rVV10", "program": "dft", "energy_above_hull_meV_per_atom": 237, "magnetic_order": "none"}, "notes_on_the_results": {"notes": ["Another cut of this face gives 0.16 J/m²."]}, "run_times": {"this_property": ["The learned potential PET-OMat, first guess at the structure, which DFT may not use (40 atoms): 13 s on 4 vCPUs (Intel Xeon).", "The learned potential PET-OMat, screening and relaxations of candidate slabs, 4 runs: from 2.9 min (at most 128 atoms, 1 face) to 18 min (at most 128 atoms, 10 faces) on 16 vCPUs (AMD EPYC), summing to 41 min.", "r²SCAN+rVV10 relaxation in a fixed cell, 10 runs (cell with vacuum): from 37 s (40 atoms, 10 k-points, 9 steps) to 2.5 min (80 atoms, 5 k-points, 9 steps) on 16 vCPUs (Intel Xeon), summing to 15 min.", "r²SCAN+rVV10 single point, 17 runs: from 13 s (40 atoms, 8 k-points, cell with vacuum) to 1.8 min (120 atoms, 12 k-points, cell with vacuum) on 16 vCPUs (Intel Xeon), summing to 12 min.", "r²SCAN+rVV10 single point with band energies, 6 runs: from 12 s (40 atoms, 18 k-points, bands at 1 k-point) to 3.5 min (120 atoms, 12 k-points, bands at 15 k-points, cell with vacuum) on 16 vCPUs (Intel Xeon), summing to 12 min.", "HSE06 single point with band energies (40 atoms, 24 k-points, bands at 2 k-points): 49 s on 32 vCPUs (AMD EPYC).", "HSE06 single point, 4 runs (cell with vacuum): from 76 s (40 atoms, 8 k-points) to 3.5 min (80 atoms, 4 k-points) on 16 vCPUs (Intel Xeon), summing to 9.8 min.", "Together these used 24 vCPU-hours.", "These runs were for 6 cuts of its faces together."]}}